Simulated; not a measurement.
{"step": "NH2* → NH* + H*", "face": "Al₃Sc(111)", "about": "Part of a network of reactions for the thermal atomic layer deposition of Al3Sc on itself. The slab was cut from the crystal at rev-vdW-DF2's lattice (a = 4.094 Å), and is 7.3 Å thick, with its lowest 50% of atoms held and Al and Sc outermost. In rev-vdW-DF2 it had the lowest surface energy of 9 endings of 5 low-index faces that aren't polar, each in its smallest cell, at chemical potentials midway between those of the film's equilibria with its two neighbouring solids. In rev-vdW-DF2's tests of this slab with Cl, CO and an adatom, a finer k-mesh than the energies' moved an energy of adsorption by up to 0.03 eV (2.3%), a wider cell (where the site was the same) by 0.04 eV (2.8%), and more held layers by 0.11 eV (7.6%), where the percentages are of those energies' mean size.", "method": "Plane-wave PAW DFT in our DFT code. rev-vdW-DF2 made the structures and vibrations, from starts that learned potentials proposed, and r²SCAN+rVV10, optB88-vdW and RPBE are single points on those structures. optB88-vdW is close kin to rev-vdW-DF2, so their agreement shows little, and RPBE has no dispersion, so it binds large fragments too weakly. A star marks what is adsorbed. Each fragment is alone in its cell on a clean face, where a film that grows is crowded and rough. Energies are electronic, with no zero-point energy unless they say so. The slab is Al48Sc16, with its lowest 32 atoms held, in a cell of 1.16 nm² by 22.5 Å, with a dipole correction. Its k-mesh is 2×2 shifted for structures and 3×3 shifted for energies, which are extrapolated from a Gaussian smearing of 0.2 eV. Each energy had a search for lower electronic states. rev-vdW-DF2's also tested for a magnet, and the other methods have spin only where it found one. Wavenumbers are with the slab held still, so by the reduced mass the stretch of a bond to one of its atoms is too low, by up to about half where that atom is much the lighter. Reactants and products are each at their lowest found, and apart, from runs that aren't among those timed here. Atoms count as bonded within 1.22 times the sum of their covalent radii plus 0.1 Å, and hollows of different stacking aren't told apart.", "search": "The learned potential PET-MAD began 18 scans and 40 guesses with the bonds half made, and refined the lowest, which it also tried at 24 other places. Another learned potential climbed from 32 copies of the lowest tops. DFT tried 3 of the lowest paths, and a lower one may exist. Moves between sites and conformers are taken to be faster than the step. One calculator jumped between all these structures, which is the likely cause of any warning on its trajectory's energy.", "known_errors": ["Against 15 barriers of small molecules on Ru, Rh, Ir and NiAl, derived from measurements (three are those of functionals that match molecular beams, one of them RPBE), the mean absolute error was 0.41 eV (46% of the mean size) in rev-vdW-DF2, 0.50 (55%) in r²SCAN+rVV10, 0.35 (39%) in optB88-vdW and 0.16 (18%) in RPBE. On average rev-vdW-DF2 put the 7 from the gas 0.56 eV (77%) too low, the 5 splittings on the surface 0.29 eV (31%) too low and the 3 recombinations 0.28 eV (22%) too high. In rev-vdW-DF2, 29 differences between them of over 0.2 eV (0.87 on average) were 58% off, and 86% had the right sign. So rev-vdW-DF2 missed our pass mark (0.2 eV and 25%, with differences under 50% off and 85% right in sign). RPBE met it. Trends between faces are barely tested. No measured case had a halogen, a precursor or a large ligand, or was on Mo or a silicide.", "A random 162 steps were searched again on PET-MAD alone, about three times as hard and from another seed. In rev-vdW-DF2 its top was over 0.1 eV lower (about 14% of a typical barrier) in 24, and that much higher in 11. Only 10 of the lower ones were converged saddles that lead to the products, and those were at most 0.5 eV lower.", "As a test of the program alone, VASP made r²SCAN+rVV10 single points on the same structures for 1099 steps of smaller fragments without spin. Its barriers differed from our DFT code's by a mean 0.004 eV (0.6% of their mean size), and by at most 0.03."], "outcome": "The top is a saddle that was converged on DFT's forces, with a negative curvature along its mode. DFT relaxations from its two sides gave the structures before and after it. Those could stop at 0.05 eV/Å, so either may be a shelf and no true minimum.", "top_above_the_reactants_eV": {"rev-vdW-DF2": 0.96, "r²SCAN+rVV10": 1.01, "optB88-vdW": 0.99, "RPBE": 1.08, "range": "0.12 eV, 12% of their mean size (0.05 eV without RPBE)"}, "reaction_energy_eV": {"rev-vdW-DF2": -0.59, "r²SCAN+rVV10": -0.64, "optB88-vdW": -0.65, "RPBE": -0.44, "range": "0.21 eV, 36% of their mean size (0.06 eV without RPBE)", "signs": "agree"}, "rates": {"about": "By transition-state theory, at kT/h over the highest in free energy of the top and the two sides, with no tunnelling, diffusion or count of equivalent paths. Where two fragments meet, a constant is per site, and is to be multiplied by both coverages. The adsorbate's atoms vibrate harmonically on a rigid slab, with imaginary modes and those under 50 cm⁻¹ raised to that, which understates the entropy of what is loosely bound.", "°C": [200, 300, 400], "forward": {"rev-vdW-DF2_zero_point_change_to_the_top_eV": -0.18, "rev-vdW-DF2_prefactor_over_the_top_at_300_°C_per_s": "6.4e+12", "log10_rate_constant_per_s": {"rev-vdW-DF2": [4.5, 6.0, 7.1], "r²SCAN+rVV10": [3.9, 5.5, 6.7], "optB88-vdW": [4.2, 5.8, 6.8], "RPBE": [3.2, 4.9, 6.2], "range": [1.3, 1.1, 0.9], "range_without_RPBE": [0.6, 0.5, 0.4]}}, "backward": {"rev-vdW-DF2_zero_point_change_to_the_top_eV": -0.03, "rev-vdW-DF2_prefactor_over_the_top_at_300_°C_per_s": "1.3e+13", "log10_rate_constant_per_s": {"rev-vdW-DF2": [-3.1, -0.2, 1.8], "r²SCAN+rVV10": [-4.1, -1.1, 1.1], "optB88-vdW": [-4.0, -1.0, 1.2], "RPBE": [-2.8, 0.0, 2.0], "range": [1.3, 1.1, 0.9], "range_without_RPBE": [1.0, 0.9, 0.7]}}}, "in_rev-vdW-DF2": {"apart": {"NH2*": "N to 1 Al and 1 Sc", "H*": "H to 2 Al and 1 Sc", "NH*": "N to 2 Al and 1 Sc"}, "along_the_path": {"before": {"eV_against_the_top_on_the_structures_mesh": -0.97, "parting_N1–H3_Å": 1.03, "bonded": "N to 1 Al and 1 Sc"}, "top": {"eV_against_the_top_on_the_structures_mesh": 0.0, "parting_N1–H3_Å": 1.36, "bonded": "N to 2 Al and 1 Sc; H to 1 Sc"}, "after": {"eV_against_the_top_on_the_structures_mesh": -1.51, "parting_N1–H3_Å": 3.14, "bonded": "N to 2 Al and 1 Sc; H to 2 Al and 1 Sc"}}, "at_the_top": {"bonds_to_the_slab_Å": {"N1–Al(s)": [1.97, 2.12], "N1–Sc(s)": [2.18], "H3–Sc(s)": [1.99]}, "own_bonds_Å": {"N1–H2": 1.03}, "bader_charge_e": -1.43, "bader_charges_e": {"N1": -1.68, "H2": 0.38, "H3": -0.13}, "work_function_eV": {"clean": 4.43, "with_it": 4.17}, "d_band_centre_of_the_bonded_atoms_when_clean_eV": 1.95, "largest_move_of_a_slab_atom_Å": 0.19, "wavenumbers_cm-1": "1393i 241 368 467 619 709 882 1351 3394", "structure_Å": "N1 0.00 0.00 1.10; H2 0.24 0.07 2.10; H3 -1.29 0.45 1.12; Sc(s) -1.42 -1.07 -0.17; Al(s) 1.48 -1.08 0.02; Al(s) 0.19 1.58 -0.05"}}, "run_times": ["a search for a fragment's poses with the learned potential PET-MAD (67 atoms): 111 s on 16 vCPUs (AMD EPYC).", "a search for a step's saddles with the learned potential PET-MAD (67 atoms): 983 s on 16 vCPUs (AMD EPYC).", "rev-vdW-DF2 search for a saddle and its ends in our DFT code, with the learned potential PET-MAD choosing the steps (67 atoms): 527 s on 16 vCPUs (AMD EPYC).", "rev-vdW-DF2 relaxation of a slab in our DFT code (64 atoms): 17 s on 16 vCPUs (AMD EPYC).", "rev-vdW-DF2 single point on a slab in our DFT code, with a search for lower electronic states, 3 runs (64 to 67 atoms): 12 to 162 s each on 16 vCPUs (AMD EPYC).", "r²SCAN+rVV10 single point on a slab in our DFT code, with a search for lower electronic states, 2 runs (64 to 67 atoms): 69 to 119 s each on 16 vCPUs (AMD EPYC, Intel Xeon).", "optB88-vdW single point on a slab in our DFT code, with a search for lower electronic states, 2 runs (64 to 67 atoms): 29 s each on 16 vCPUs (AMD EPYC).", "RPBE single point on a slab in our DFT code, with a search for lower electronic states, 2 runs (64 to 67 atoms): 15 to 25 s each on 16 vCPUs (AMD EPYC).", "searches for saddles and their ends with a learned potential, and not DFT (67 atoms): 13 s on one shared H100.", "rev-vdW-DF2 force constants of an adsorbate by finite differences in our DFT code (67 atoms): 204 s on 16 vCPUs (Intel Xeon)."]}